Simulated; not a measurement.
{"formula": "Se", "space_group": "P3_221", "property": "the electronic and static permittivities, Born charges and optical vibrations at Γ", "method": {"name": "the dielectric response, starting from the crystal as relaxed in r²SCAN+D4", "program": "our DFT code", "run_in": "r²SCAN+D4", "as_run": ["Our DFT code calculated the response to a field by perturbation theory in r²SCAN, and the vibrations at Γ from displacements in r²SCAN+D4, for the relaxed crystal."], "by_quantity": ["birefringence: r²SCAN, of the electrons alone, at long wavelengths; in size", "electronic permittivity: r²SCAN", "refractive index: r²SCAN, of the electrons alone, at long wavelengths"], "in_general": "Perturbation theory gives the electronic permittivity and, except in most magnets, the Born charges. Where it can't take the ground state's functional, another stands in. Harmonic vibrations give the ions' part. Against measurements, r²SCAN's electronic permittivity was typically 5% off (HSE06's 2%), at worst 31% high or 66% low, and the top frequency 3%. Across 120 crystals, r²SCAN's static permittivity was typically 4% off below 20, and 21% above. Our DFT code gives the electrons' response and force constants. A repeat uses VASP. Our own scripts take slopes where runs give only forces or Berry phases, impose symmetry and sum rules, find the modes, and apply Gonze and Lee's formulas.", "caveats": ["In our tests r²SCAN's ε∞ was 7% above measurement in GaAs, but 29% in Cu₂O, whose band edge has d states."]}, "notes": ["Our DFT code calculated the response to a field by perturbation theory in r²SCAN, and the vibrations at Γ from displacements in r²SCAN+D4, for the relaxed crystal."], "caution": "Some of these results are doubtful; see the notes after them.", "structure": {"cell": {"a": 4.36, "c": 5.015}, "sites": [["Se", "3a", 0.2246, 0, "2/3"]], "relaxed_in": "r²SCAN+D4", "starting_structure": "a measured one from the Crystallography Open Database"}, "values": {"electronic_permittivity": "9.76 (in r²SCAN)", "static_permittivity": 10.7, "refractive_index": "3.124 (in r²SCAN)", "birefringence": "0.763 (in r²SCAN)", "lowest_optical_vibration_at_Γ_in_cm⁻¹": 104, "highest_vibration_at_Γ_without_the_longitudinal_shift_in_cm⁻¹": 237, "highest_vibration_at_Γ_with_the_longitudinal_shift_in_cm⁻¹": 237}, "notes_on_the_results": {"notes": ["Electronic permittivity ε∞, with the ions held: 8.11 in the plane of a and b and 13.04 along c, with a mean of 9.76. Well below the gap and above the vibrations, the mean gives a refractive index of 3.124, and the birefringence is 0.763, with the higher index for a field along c. In r²SCAN, whose gaps are usually too narrow, the least direct gap is only 1.34 eV, so the index and the figures that follow from it may be too large. In our tests r²SCAN's ε∞ was 7% above measurement in GaAs, but 29% in Cu₂O, whose band edge has d states.", "Born charges in e, as means over directions: Se 0.00 (principal values −1.08, +0.32 and +0.76).", "Static permittivity, with the ions free and the cell held: 8.87 in the plane of a and b and 14.2 along c, with a mean of 10.7. Of the 0.90 that the ions add to the mean, 0.50 comes from the vibration at 142 cm⁻¹ (kinetic energy 100% Se) and 0.40 from that at 104 cm⁻¹ (100% Se). The polar vibrations' mean frequency, weighted by what each adds and taken over inverse squares, is 120 cm⁻¹.", "Optical vibrations at Γ, without the longitudinal shift, in cm⁻¹: 104*, 142* (×2), 225* (×2), 237. Those marked * are infrared-active. With the field that a long polar wave brings, the polar vibrations reach 225 cm⁻¹ at most, so the highest frequency is still the 237 of one that isn't polar."], "on_the_method": {"caveats": ["In r²SCAN, whose gaps are usually too narrow, the least direct gap is only 1.34 eV, so the index and the figures that follow from it may be too large."]}}, "run_times": {"this_calculation": ["Our DFT code, r²SCAN+D4 finite-difference Γ-point phonons with their ground state (3 atoms, 288 k-points): 38 s on 4 vCPUs (Intel Xeon).", "Our DFT code, r²SCAN DFPT permittivity and Born charges with their ground state (3 atoms, 288 k-points, 1,120-point non-uniform k-mesh for the field's response in a reduced basis): 4.7 min on 4 vCPUs (Intel Xeon).", "Together these used 21 vCPU-minutes."]}}